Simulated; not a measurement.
{"formula": "ZrTiO4", "space_group": "I4_1/a", "property": "effective masses", "method": {"name": "r²SCAN without spin–orbit coupling or phonons, as the bare bands' conductivity masses, averaged over each edge's carriers at 300 K", "program": "The DFT code and BoltzTraP2 26.3.1", "known_error": "In our tests against HSE06 with spin–orbit coupling, r²SCAN's mean masses were 8% off for the electrons of 12 semiconductors and 13% off for the holes of nine, which were mostly too light."}, "notes": ["A carrier's mass is the harmonic mean over directions.", "The distance to the next band is the least at one k-point, among the states within 0.1 eV of the edge.", "Values are capped at 50 mₑ. A heavier mass is only rough, and the interpolation's noise can make it far too light.", "Coordinates of k are in the reciprocal axes of the conventional cell.", "The remaining notes are on the crystal's structure and ground state.", "In a wide-gap oxide of Ti, V, Nb, Ta, Mo or W, the gap in r²SCAN is typically 0 to 15% below the measured edge of absorption, by our tests."], "values": {"electron_mass_mₑ": 2.7, "electron_masses_by_direction_mₑ": {"in the ab plane": 1.8, "along c": "over 50"}, "electron_density_of_states_mass_mₑ": 8.4, "effective_density_of_conduction_states_at_300_K_per_cm3": 6.1e+20, "conduction_bottom_at": "near k = (0.45, 0.53, 0)", "distance_to_the_next_conduction_band_eV": 0.0, "hole_mass_mₑ": 2.3, "hole_masses_by_direction_mₑ": {"in the ab plane": 1.9, "along c": 4.0}, "hole_density_of_states_mass_mₑ": 3.5, "effective_density_of_valence_states_at_300_K_per_cm3": 1.6e+20, "valence_top_at": "zone-boundary point k = (0, 0, 1)", "distance_to_the_next_valence_band_eV": 0.0}, "structure": {"origin_choice": 2, "cell": {"a": 4.961, "c": 10.485}, "sites": [["Zr", "4a", 0, 0.25, 0.125], ["Ti", "4b", 0, 0.25, 0.625], ["O", "16f", 0.1858, 0.0157, 0.2888]], "relaxed_in": "r²SCAN", "starting_structure": "a calculated one from the Alexandria database"}, "ground_state": {"method": "r²SCAN", "program": "dft", "energy_above_hull_meV_per_atom": 13, "magnetic_order": "none"}, "notes_on_the_results": {"notes": ["Electrons, whose edge lies at a point near k = (0.45, 0.53, 0): 1.82 mₑ in the ab plane and 110 along c, with a harmonic mean of 2.71. Their density-of-states mass, with all bands and valleys, is 8.36 mₑ. At the edge's own wavevector, the next band lies 0.05 eV higher. Among the states within 0.1 eV of the edge, that vertical distance falls to zero.", "Two bands meet at the valence top.", "The remaining notes are on the crystal's structure and ground state.", "Another structure of this formula, one from Alexandria in space group P2/c, lies 8 meV per atom below the crystal."]}, "run_times": {"this_property": ["r²SCAN single point with band energies, 3 runs (12 atoms, 75 k-points): from 5 s (bands at 67 k-points) to 7 s (bands at 54 k-points) on 4 vCPUs (AMD EPYC), summing to 17 s.", "r²SCAN single point with band energies, 4 runs (12 atoms, 75 k-points): from 6 s (bands at 252 k-points) to 10 s (bands at 285 k-points) on 16 vCPUs, summing to 31 s.", "BoltzTraP2, band interpolation and Boltzmann transport (12 atoms, 6 bands, 618 irreducible k-points): 36 s on 4 vCPUs (AMD EPYC).", "Together these used 12 vCPU-minutes."]}}